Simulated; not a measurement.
{"conductor": "Pd2Si (Fe2P type)", "space_group": "P-62m (189)", "shape": "a free-standing (0001) film with both faces ending in Pd and Si that, as cut, lies 1.75 Å above the next layer, of Pd and Si", "atoms_in_the_bare_cut's_repeat": "Pd3Si2", "nominal_thickness_nm_at_r²SCAN's_lattice": 0.19, "series": ["The (0001) films of Pd2Si (Fe2P type) with both faces ending in Pd and Si that, as cut, lies 1.75 Å above the next layer, of Pd and Si"], "about": "The ballistic conductance counts the channels that are open along the current, with the atoms at rest. It's the most that this perfect periodic structure could pass, with ideal contacts, and isn't a resistivity: a real line conducts far less once it's longer than a mean free path, and roughness can scatter its surface's states most.", "method": "Plane-wave PAW DFT in VASP, in r²SCAN, PBEsol, RPBE and PBEsol+SOC, at 450 eV, with the datasets Si and Pd, about 15 Å of vacuum and no dipole correction. The structure is r²SCAN's, and in PBEsol and RPBE it's scaled evenly to that method's own bulk volume, without being relaxed again. PBEsol+SOC adds spin–orbit coupling to PBEsol's converged potential, without further self-consistency. The self-consistent run, which gives the work function, has a Gaussian smearing of 0.06 eV, and k-points that span 60 Å or more. In its fixed potential we took the bands and their slopes at 276 k-points in r²SCAN, on a mesh that is 4 times as fine near the Fermi level. Our own script then continued each level linearly across its cell of that mesh, found the chemical potential at 300 K, and averaged the number of open channels over the electrons' energies. The bulk's values are calculated likewise, along the same direction. The nominal thickness is that of a layer that holds the conductor's atoms at the bulk's mean volume for an atom. The excess energy is at 0 K, over as much of the bulk crystal as its atoms make, with the rest as diamond Si. That is a lower bound, as the conductor may form a richer compound before it can stand beside that element. 1 fΩ m² is 10⁻¹⁵ Ω m², and one quantum is 77.5 µS.", "structure_found_by": "It's a flat cut through the crystal. It keeps r²SCAN's bulk lattice along its plane, in the shortest repeat. PBEsol relaxed all its atoms, both as cut and from a shaken start with no symmetry. The shaken one ended no lower, to within 4 meV, so r²SCAN then relaxed the other. Longer repeats and other packings weren't searched, so it needn't be the lowest form, and a real film might reconstruct or break up. r²SCAN's relaxation has 0.1 eV of smearing, and k-points that span 40 Å or more. With those it also tried a start with parallel moments and one with mixed signs. No moment of 0.1 μB stayed that lowers the cell by 3 meV, so the final runs start with no spin.", "tests": "Our sums gave free electrons' exact conductance within 1% in one, two and three dimensions, but they can miscount at a node or a small gap, usually upwards, unless the mesh there is very fine. Several metals' bulk conductances are within about 1% of those that a second code, our DFT code, gave by another method, and CoSi's and CuAl2's within 3%. A finer mesh moved most tested bulks' by at most about 1%. In seven films, of Cu, Ru, Mo, NiAl, MoP, CoSi and NbAs, a cutoff of 600 eV, 5 Å more vacuum, denser k-points or a finer mesh for the bands moved r²SCAN's conductance by at most 1.1%, its excess energy by 0.4% and its work function by 0.03 eV (0.7%). ", "lab_check": "The conductance hasn't been checked against measurements. The work functions missed our check, on 24 clean faces of ten elements, in films of 1.5 nm or more, against Derry, Kern and Worth's recommended values (as arXiv:1902.07811 quotes them). On average r²SCAN's were 0.28 eV (5.9%) off, PBEsol's 0.20 eV (4.2%) and RPBE's 0.41 eV (8.7%), mostly too low, where our mark was 5%. Their changes between faces were 38 to 43% off, against a mark of 35%, though about 89% had the right sign.", "doubts": ["Some of these results are doubtful; see the notes after them."], "results": {"r²SCAN": {"ballistic_conductance_along": {"[11-20]": {"in_quanta_of_2e2_over_h_per_nm_of_width": 3.2, "per_area_of_the_cross_section_per_fOhm_m2": 1.27, "the_bulk's_per_fOhm_m2": 0.357, "over_the_bulk's": 3.56, "quanta_with_the_chemical_potential_shifted_by_eV": {"-0.2": 2.93, "-0.1": 2.86, "+0.1": 3.81, "+0.2": 4.2}, "conductivity_over_the_bulk's_if_all_states_had_one_lifetime": 4.13}, "[1-100]": {"in_quanta_of_2e2_over_h_per_nm_of_width": 3.03, "per_area_of_the_cross_section_per_fOhm_m2": 1.21, "the_bulk's_per_fOhm_m2": 0.351, "over_the_bulk's": 3.44, "quanta_with_the_chemical_potential_shifted_by_eV": {"-0.2": 2.81, "-0.1": 2.71, "+0.1": 3.61, "+0.2": 3.95}, "conductivity_over_the_bulk's_if_all_states_had_one_lifetime": 4.13}}, "density_of_states_at_the_chemical_potential_per_eV_and_atom_of_the_conductor": 0.558, "the_bulk's_density_of_states": 0.192, "work_function_eV": 4.78, "excess_energy_eV_per_atom": 1.413, "excess_energy_per_nominal_surface_J_m2": 1.56}, "PBEsol": {"lengths_scaled_by": 0.9935, "ballistic_conductance_along": {"[11-20]": {"in_quanta_of_2e2_over_h_per_nm_of_width": 3.26, "per_area_of_the_cross_section_per_fOhm_m2": 1.31, "the_bulk's_per_fOhm_m2": 0.353, "over_the_bulk's": 3.7, "quanta_with_the_chemical_potential_shifted_by_eV": {"-0.2": 3.02, "-0.1": 2.87, "+0.1": 3.91, "+0.2": 4.06}, "conductivity_over_the_bulk's_if_all_states_had_one_lifetime": 4.29}, "[1-100]": {"in_quanta_of_2e2_over_h_per_nm_of_width": 3.07, "per_area_of_the_cross_section_per_fOhm_m2": 1.23, "the_bulk's_per_fOhm_m2": 0.345, "over_the_bulk's": 3.57, "quanta_with_the_chemical_potential_shifted_by_eV": {"-0.2": 2.91, "-0.1": 2.71, "+0.1": 3.66, "+0.2": 3.81}, "conductivity_over_the_bulk's_if_all_states_had_one_lifetime": 4.29}}, "density_of_states_at_the_chemical_potential_per_eV_and_atom_of_the_conductor": 0.593, "the_bulk's_density_of_states": 0.198, "work_function_eV": 4.88, "excess_energy_eV_per_atom": 1.517, "excess_energy_per_nominal_surface_J_m2": 1.69}, "RPBE": {"lengths_scaled_by": 1.0131, "ballistic_conductance_along": {"[11-20]": {"in_quanta_of_2e2_over_h_per_nm_of_width": 3.28, "per_area_of_the_cross_section_per_fOhm_m2": 1.29, "the_bulk's_per_fOhm_m2": 0.359, "over_the_bulk's": 3.59, "quanta_with_the_chemical_potential_shifted_by_eV": {"-0.2": 2.67, "-0.1": 2.71, "+0.1": 3.98, "+0.2": 4.08}, "conductivity_over_the_bulk's_if_all_states_had_one_lifetime": 4.07}, "[1-100]": {"in_quanta_of_2e2_over_h_per_nm_of_width": 3.12, "per_area_of_the_cross_section_per_fOhm_m2": 1.22, "the_bulk's_per_fOhm_m2": 0.355, "over_the_bulk's": 3.45, "quanta_with_the_chemical_potential_shifted_by_eV": {"-0.2": 2.53, "-0.1": 2.55, "+0.1": 3.75, "+0.2": 3.84}, "conductivity_over_the_bulk's_if_all_states_had_one_lifetime": 4.07}}, "density_of_states_at_the_chemical_potential_per_eV_and_atom_of_the_conductor": 0.646, "the_bulk's_density_of_states": 0.212, "work_function_eV": 4.63, "excess_energy_eV_per_atom": 1.108, "excess_energy_per_nominal_surface_J_m2": 1.19}, "PBEsol+SOC": {"lengths_scaled_by": 0.9935, "ballistic_conductance_along": {"[11-20]": {"in_quanta_of_2e2_over_h_per_nm_of_width": 3.14, "per_area_of_the_cross_section_per_fOhm_m2": 1.26, "the_bulk's_per_fOhm_m2": 0.35, "over_the_bulk's": 3.59, "quanta_with_the_chemical_potential_shifted_by_eV": {"-0.2": 3.04, "-0.1": 2.79, "+0.1": 3.81, "+0.2": 3.96}, "conductivity_over_the_bulk's_if_all_states_had_one_lifetime": 4.13}, "[1-100]": {"in_quanta_of_2e2_over_h_per_nm_of_width": 2.97, "per_area_of_the_cross_section_per_fOhm_m2": 1.19, "the_bulk's_per_fOhm_m2": 0.342, "over_the_bulk's": 3.47, "quanta_with_the_chemical_potential_shifted_by_eV": {"-0.2": 2.92, "-0.1": 2.64, "+0.1": 3.58, "+0.2": 3.73}, "conductivity_over_the_bulk's_if_all_states_had_one_lifetime": 4.13}}, "density_of_states_at_the_chemical_potential_per_eV_and_atom_of_the_conductor": 0.589, "the_bulk's_density_of_states": 0.199}}, "agreement_on_the_conductance_per_area": {"[11-20]": {"range_across_methods_as_percent_of_their_mean": 4, "it_is": "above the bulk's in every method"}, "[1-100]": {"range_across_methods_as_percent_of_their_mean": 3, "it_is": "above the bulk's in every method"}}, "inside_the_film": {"about": "In r²SCAN. The shares of the conductance along [11-20] weigh each state by its projections on the atoms' spheres, which favour d orbitals.", "layers": 1, "percent_of_the_conductance_by_layer_from_the_top": [["Pd3Si2", 100.0]]}, "structure_in_r²SCAN": {"repeat_A": [[6.4791, 0.0, 0.0], [3.2395, 5.6111, 0.0]], "currents'_directions": {"[11-20]": [1.0, 0.0, 0.0], "[1-100]": [0.0, -1.0, 0.0]}, "atoms_A": [["Pd", 11.589, 5.611, 7.5], ["Pd", 8.784, 3.991, 7.5], ["Pd", 8.783, 7.231, 7.5], ["Si", 6.479, 3.741, 7.5], ["Si", 3.24, 1.87, 7.5]]}, "notes_on_the_results": {"doubts": ["In r²SCAN and PBEsol the chemical potential is over 0.05 eV from the self-consistent run's Fermi level, so that run's k-points or smearing may be too coarse, and the work function may be as far off."]}, "run_times": ["r²SCAN relaxation of a bulk crystal, in VASP, 4 runs (2 to 9 atoms): 14 to 179 s each on 16 vCPUs (AMD EPYC, Intel Xeon).", "r²SCAN bands of a bulk crystal, in VASP (9 atoms): 724 s on 32 vCPUs (AMD EPYC).", "PBEsol relaxation of a bulk crystal, in VASP, 4 runs (2 to 9 atoms): 5 to 246 s each on 16 vCPUs (AMD EPYC, Intel Xeon).", "PBEsol bands of a bulk crystal, in VASP (9 atoms): 239 s on 32 vCPUs (AMD EPYC).", "RPBE relaxation of a bulk crystal, in VASP, 4 runs (2 to 9 atoms): 10 to 162 s each on 16 vCPUs (AMD EPYC, Intel Xeon).", "RPBE bands of a bulk crystal, in VASP (9 atoms): 246 s on 32 vCPUs (AMD EPYC).", "PBEsol bands with spin–orbit coupling of a bulk crystal, in VASP (9 atoms): 772 s on 32 vCPUs (AMD EPYC).", "PBEsol relaxation of a film, in VASP, 2 runs (5 atoms): 39 to 207 s each on 16 vCPUs (Intel Xeon).", "r²SCAN relaxation of a film, in VASP (5 atoms): 141 s on 16 vCPUs (AMD EPYC).", "r²SCAN single point of a film, in VASP, 2 runs (5 atoms): 210 to 369 s each on 16 vCPUs (AMD EPYC).", "r²SCAN bands of a film, in VASP (5 atoms): 2,237 s on 16 vCPUs (AMD EPYC).", "r²SCAN single point of a bulk crystal, in VASP, 2 runs (2 to 9 atoms): 27 to 201 s each on 16 vCPUs (AMD EPYC).", "PBEsol bands of a film, in VASP (5 atoms): 672 s on 16 vCPUs (AMD EPYC).", "PBEsol single point of a bulk crystal, in VASP, 2 runs (2 to 9 atoms): 9 to 48 s each on 16 vCPUs (Intel Xeon).", "RPBE bands of a film, in VASP (5 atoms): 403 s on 16 vCPUs (AMD EPYC).", "RPBE single point of a bulk crystal, in VASP, 2 runs (2 to 9 atoms): 9 to 74 s each on 16 vCPUs (AMD EPYC, Intel Xeon).", "PBEsol bands with spin–orbit coupling of a film, in VASP (5 atoms): 2,837 s on 16 vCPUs (Intel Xeon)."]}